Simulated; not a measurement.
{"formula": "Ta4Nb", "space_group": "I4/m", "property": "phonon-limited electrical resistivity", "method": {"name": "Harmonic phonons and their coupling to the electrons by linear response in r²SCAN, without spin–orbit coupling, and then the Boltzmann equation, whose result our own script scales to the converged plasma energy", "program": "dft", "known_error": "In our tests it gave 0.35 to 1.6 times the measured resistivities of 37 compounds, and typically 0.85 times."}, "notes": ["Ta and Nb are ordered here on sites with like surroundings, over which a real sample may mix them at random. The resistivity is the ordered model's. Scattering by disorder is left out, and can far outweigh the phonons', so the disordered alloy's may be many times higher.", "The mesh of phonons stands for a supercell 14 Å wide. The electrons' smearing of 0.4 eV, with which the phonons were calculated, can hide a weak charge-density wave. For the sums over the Fermi surface, the phonons and their coupling were interpolated onto a much denser mesh.", "The resistivity that is given without an axis is the inverse of the conductivity's mean over directions, the mean free path is a mean too, and the plasma energy a root mean square.", "The mean free path isn't scaled to the converged plasma energy, and its convergence with the mesh for the Fermi surface wasn't checked. With an eighth of the points on the mesh for the Fermi surface, the resistivity comes out within 1%, and the wire's differs by under 1%. The full mesh's density of states is within 3% of the converged one. The phonons' own mesh wasn't refined.", "Spin–orbit coupling is left out, which may matter with Ta.", "In our tests on 20 superconductors, λ in r²SCAN was typically 1.5 times the value inferred from experiment."], "caution": "Some of these results are doubtful; see the notes after them.", "structure": {"cell": {"a": 7.381, "c": 3.311}, "sites": [["Ta", "8h", 0.2027, 0.4036, 0], ["Nb", "2a", 0, 0, 0]], "relaxed_in": "r²SCAN", "starting_structure": "a guess, made by putting other elements into another crystal's structure, and relaxing or resizing it with learned potentials"}, "values": {"resistivity_300K_microohm_cm": 20, "resistivity_by_axis_300K_microohm_cm": {"a": 21, "c": 17}, "resistivity_rise_300K_percent_per_K": 0.35, "resistivity_77K_microohm_cm": 3.7, "resistivity_of_8nm_wire_along_best_of_three_axes_300K_microohm_cm": 22, "current_weighted_mean_free_path_300K_nm": 2.7, "drude_lifetime_300K_fs": 4.1, "electronic_thermal_conductivity_by_wiedemann_franz_300K_W_per_m_K": 37, "plasma_energy_eV": 7.8, "plasma_energy_by_axis_eV": {"a": 7.5, "c": 8.3}, "root_mean_square_fermi_speed_1e6_m_per_s": 0.58, "states_of_both_spins_at_fermi_level_per_eV_per_atom": 1.27, "electron_phonon_coupling_lambda": 1.1, "transport_electron_phonon_coupling": 1.04, "phonon_energy_below_which_half_of_the_transport_coupling_lies_meV": 13, "phonon_energy_below_which_half_of_the_resistivity_at_77K_lies_meV": 12}, "ground_state": {"method": "r²SCAN", "program": "dft", "energy_above_hull_meV_per_atom": 8, "magnetic_order": "none"}, "notes_on_the_results": {"notes": ["In μΩ cm, the resistivity is 1207 times the transport coupling, λ_tr, over the square of the plasma energy in eV, times 0.97 for how fully 300 K excites the phonons, and times 0.98 for the rest: the current favours the states that scatter least, and the bands change within kT of the Fermi level. The rise with temperature and the value at 77 K are by Ziman's formula, which at 77 K lay 10 to 80% above the full Boltzmann equation in our tests.", "The mean free path is so short that a real crystal's resistivity would begin to saturate, below the value given. The wire is a square one along c, the best of three directions at right angles, whose walls scatter every electron diffusely. Wires in other directions may differ: in our two tests on cubic metals, they gave up to 7% more in NiAl, and about twice as much in ReO₃."]}, "run_times": {"this_property": ["r²SCAN single point, 2 runs (5 atoms): 8 s (160 k-points) and 18 s (1,029 k-points) on 4 vCPUs (Intel Xeon).", "r²SCAN relaxation (5 atoms, 375 k-points, 5 steps): 14 s on 4 vCPUs (Intel Xeon).", "r²SCAN DFPT electron–phonon coupling with its ground state, Boltzmann resistivity and Eliashberg equations (5 atoms, 192 k-points, 24-point q-mesh, 5,184-point fine k- and q-mesh): 9.0 min on 60 vCPUs (Intel Xeon).", "Together these used 9.0 vCPU-hours."]}}